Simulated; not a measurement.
{"formula": "CrSn2F6", "space_group": "P-1", "property": "electric field gradients and quadrupole couplings", "method": {"name": "r²SCAN+U+rVV10 (U = 1 eV on Cr)", "program": "dft", "known_error": "In our tests on 74 crystals, none a known magnet or with a U, 83 quadrupole couplings lay typically 10% from the measured ones, but small ones can be far off, and in four salts with nearly degenerate d orbitals Fe's Mössbauer splittings were mostly 1.6 to 3 times too large."}, "notes": ["The gradients are for atoms at rest. Vzz is the tensor's principal value of largest size. A coupling is the size of eQVzz/h, for the isotope's tabulated quadrupole moment Q (Stone, IAEA, INDC(NDS)-0833, 2021). A site's number counts its element's sites in the structure's order.", "Spin–orbit coupling is left out, which can move the gradients at and beside Sn. In our tests it moved some heavy elements' by next to nothing, and Bi's in Bi₂Se₃ by over half.", "The gradients are those of the magnetic state, whose order, uneven filling of the orbitals or slight distortion can give a site a gradient or an asymmetry that the structure's symmetry forbids. Where it makes a site's atoms differ, the largest is given. An NQR line leaves out the hyperfine field of that order, which would split it.", "The remaining notes are on the crystal's structure and ground state.", "In our tests on five chlorides and bromides, the gap in r²SCAN with a U was up to 1.5 eV too narrow. We have tested no fluoride, whose gap may be several eV too narrow.", "r²SCAN+U+rVV10 can choose the wrong magnetic order, or give one to a crystal that really has none."], "caution": "The crystal's structure or ground state is in some doubt; see the notes after the results.", "structure": {"cell": {"a": 4.333, "b": 5.299, "c": 6.578, "alpha": 111.66, "beta": 98.27, "gamma": 91.94}, "sites": [["Cr", "1a", 0, 0, 0], ["Sn", "2i", 0.3865, 0.3245, 0.6703], ["F", "2i", 0.2232, 0.3261, 0.2355], ["F", "2i", 0.303, 0.7743, 0.0847], ["F", "2i", 0.2857, 0.8573, 0.5387]], "relaxed_in": "r²SCAN+U+rVV10 (U = 1 eV on Cr)", "starting_structure": "a calculated one from the Alexandria database"}, "values": {"sites": {"Cr": {"Vzz_1e21_V_per_m2": 2.74, "asymmetry": 0.55, "Vzz_axis": "at 90° to its shortest bond (to F)", "isotope": "53Cr", "quadrupole_coupling_size_MHz": 9.93, "highest_NQR_line_MHz": 5.2}, "Sn": {"Vzz_1e21_V_per_m2": -18.4, "asymmetry": 0.16}, "F1": {"Vzz_1e21_V_per_m2": 8.63, "asymmetry": 0.55}, "F2": {"Vzz_1e21_V_per_m2": 9.81, "asymmetry": 0.23}, "F3": {"Vzz_1e21_V_per_m2": 6.72, "asymmetry": 0.62}}}, "ground_state": {"method": "r²SCAN+U+rVV10", "program": "dft", "energy_above_hull_meV_per_atom": 110, "magnetic_order": "antiferromagnetic", "kind_of_order_is_decided_in_this_method": false}, "notes_on_the_results": {"notes": ["By Löwdin's projections, Cr's d orbitals hold 4.39 electrons, and dxy + dx²−y² − (dxz + dyz)/2 − dz² is −0.58, with z along the axis of Vzz. These counts move charge from anions to cations, so they compare only between sites with like neighbours, and to about 0.03 electron. A positive imbalance makes Vzz more positive, but uneven p orbitals, which aren't counted, often outweigh it.", "The remaining notes are on the crystal's structure and ground state.", "Started from a learned potential's guess instead, DFT relaxes the crystal into another form, with space group P-1 and 15.39 Å³ per atom, which is 16 meV per atom lower, and which the energy above the hull doesn't count.", "The electrons with a U may settle in several states, and this is the lowest that a search found in this cell."]}, "run_times": {"this_property": ["r²SCAN+U+rVV10 single point with electric field gradients (18 atoms, 160 k-points, spin-polarised): 31 s on 16 vCPUs (AMD EPYC).", "r²SCAN+U+rVV10 single point (18 atoms, 160 k-points, spin-polarised): 35 s on 16 vCPUs (AMD EPYC).", "Together these used 18 vCPU-minutes."]}}